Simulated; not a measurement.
{"formula": "HfTaB4", "space_group": "P6/mmm", "property": "plasma frequency and Fermi velocity", "method": {"name": "r²SCAN", "program": "The DFT code and BoltzTraP2 26.3.1", "known_error": "In our tests on 28 metals, its plasma frequencies missed the measured ones by 13% in the median and were mostly too high, most of all in the magnets Fe and FeSn, at 1.7 and 2.6 times the measured."}, "notes": ["BoltzTraP2 interpolated the bands from 288 irreducible k-points. The sums over the Fermi surface are at 300 K, without spin–orbit coupling. The plasma frequency is Drude's, unscreened. All electrons are taken to have one mean free path λ, which isn't calculated. Correlations that make electrons heavier are left out."], "structure": {"cell": {"a": 3.113, "c": 6.767}, "sites": [["Hf", "1a", 0, 0, 0], ["Ta", "1b", 0, 0, 0.5], ["B", "4h", "1/3", "2/3", 0.2558]], "relaxed_in": "r²SCAN", "starting_structure": "a calculated one from the Materials Project"}, "values": {"plasma_frequency_eV": 7.38, "rms_fermi_velocity_1e5_m_per_s": 9.76, "resistivity_times_mean_free_path_1e-16_ohm_m2": 8.98, "lowest_plasma_frequency_eV": 7.11, "highest_plasma_frequency_eV": 7.51, "resistivity_times_mean_free_path_along_best_axis_1e-16_ohm_m2": 8.6, "resistivity_times_mean_free_path_along_worst_axis_1e-16_ohm_m2": 9.86}, "ground_state": {"method": "r²SCAN", "program": "dft", "energy_above_hull_meV_per_atom": 21, "magnetic_order": "none"}, "notes_on_the_results": {"notes": ["The plasma frequency is 7.51 eV in the ab plane and 7.11 along c, with a root mean square of 7.38. On their own k-mesh, these sums have 0.21 states per eV and atom at the Fermi level.", "The resistivity times λ is 8.60 × 10⁻¹⁶ Ω m² in the ab plane and 9.86 along c, with a harmonic mean of 8.98."]}, "run_times": {"this_property": ["r²SCAN single point with band energies, 3 runs (6 atoms, 1,014 k-points): from 13 s (bands at 108 k-points) to 15 s (bands at 288 k-points) on 4 vCPUs (AMD EPYC), summing to 42 s.", "BoltzTraP2, band interpolation and Boltzmann transport, 2 runs (6 atoms, 3 bands): 8 s (108 irreducible k-points) and 9 s (288 irreducible k-points) on 4 vCPUs (Intel Xeon).", "Together these used 3.9 vCPU-minutes."]}}